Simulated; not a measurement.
{"formula": "TiW", "space_group": "P4/nmm", "property": "relaxed structure and formation energy", "method": {"name": "r²SCAN", "program": "our DFT code", "known_error": "On alloys and other crystals with few anions or none in our tests, it missed measured formation enthalpies by 0.05 eV per atom and volumes by 1.5% on average. Its competing phases and elements may have used one too. Put on one zero, their energies agreed within 0.13 meV per atom in nine of ten, but about one magnetic run in fifty ended in another state."}, "notes": ["A learned potential took the relaxation's first steps, and DFT finished it. No distortion of lower symmetry was looked for, except any that an order of spins or orbitals brings, so the crystal may be unstable against one.", "The values with spin–orbit coupling rest on a further run, with no atom moved and the spins started along c. All the others leave it out. In our tests on six compounds, our DFT code and VASP differed by 0.01 eV per atom on average in the coupling's effect on the formation energy.", "The hull is built from a list of measured and predicted phases of these elements, in the same method. Most of those were relaxed by a learned potential and then loosely by DFT, which in a few left the potential's cell as it was.", "In our tests the cohesive energies of 22 transition metals missed by 0.4 eV per atom on average, and a compound carries its elements' errors in proportion.", "The states at the Fermi level are averaged over about 0.1 eV.", "The formation energy is relative to ω-Ti (lower in r²SCAN than its usual form) and bcc W.", "r²SCAN can give a metal moments that are too large, or that the real one lacks, and can choose the wrong order."], "values": {"formation_energy_eV_per_atom": 0.007, "energy_above_hull_meV_per_atom": 60, "cohesive_energy_eV_per_atom": 6.32, "band_gap_eV": 0.0, "states_at_fermi_level_per_eV_per_atom": 0.84, "unenhanced_sommerfeld_coefficient_mJ_per_K2_per_mol_of_atoms": 1.98, "density_g_per_cm3": 11.72, "volume_Å3_per_atom": 16.42, "magnetic_order": "ferromagnetic", "kind_of_order_is_decided_in_this_method": true, "net_moment_μB_per_formula_unit": 0.73, "formation_energy_with_spin_orbit_eV_per_atom": 0.02, "band_gap_with_spin_orbit_eV": 0.0, "states_at_fermi_level_with_spin_orbit_per_eV_per_atom": 0.84, "dimensions_of_bonding": 3, "is_polar": false, "nearest_neighbours_Å": {"W–W": 2.7, "Ti–W": 2.75}, "neighbours": {"Ti": "6 W (4 at 2.75, 1 at 3.11 and 1 at 3.44 Å) and 8 Ti (4 at 2.90 and 4 at 3.17 Å)", "W": "8 W (4 at 2.70 and 4 at 3.17 Å) and 6 Ti (4 at 2.75, 1 at 3.11 and 1 at 3.44 Å)"}, "lowest_mixture_of_other_formulas": [{"formula": "TiW4", "space_group": "R-3m", "share_of_atoms": 0.625, "formation_energy_eV_per_atom": -0.085, "structure_is_from": "our own calculations"}, {"formula": "Ti", "share_of_atoms": 0.375}], "energy_above_that_mixture_meV_per_atom": 60}, "structure": {"origin_choice": 2, "cell": {"a": 3.165, "c": 6.556}, "sites": [["Ti", "2c", 0.25, 0.25, 0.1406], ["W", "2c", 0.25, 0.25, 0.6156]], "relaxed_in": "r²SCAN", "before_relaxation": {"source": "a calculated one from the Open Quantum Materials Database", "space_group": "P4/nmm", "origin_choice": 2, "cell": {"a": 3.177, "c": 6.466}, "sites": [["Ti", "2c", 0.25, 0.25, 0.1362], ["W", "2c", 0.25, 0.25, 0.6185]]}}, "notes_on_the_results": {"notes": ["Another structure of this formula, one from OQMD in space group Cmmm, lies 15 meV per atom below the crystal. That structure has a formation energy of −0.008 eV per atom and 16.0 Å³ per atom, and is listed with 10 atoms in its primitive cell. On its own mesh of k-points, that structure's gap is zero in r²SCAN."]}, "run_times": {"relaxation_and_ground_state": ["The learned potential PET-MAD, first guess at the structure, which DFT may not use (4 atoms): 19 s on 4 vCPUs (AMD EPYC).", "Our DFT code, r²SCAN single point, 6 runs: from 7 s (4 atoms, 486 k-points, light settings) to 19 s (8 atoms, 256 k-points, spin-polarised, light settings) on 4 vCPUs (AMD EPYC), summing to 65 s.", "Our DFT code, r²SCAN single point, 2 runs (spin-polarised): 11 s (16 atoms, 128 k-points, light settings) and 12 s (8 atoms, 1,734 k-points) on 16 vCPUs (AMD EPYC).", "Our DFT code, r²SCAN relaxation (4 atoms, 576 k-points, spin-polarised, 6 steps): 20 s on 4 vCPUs (AMD EPYC).", "Our DFT code, r²SCAN relaxation, 3 runs (spin-polarised): from 16 s (4 atoms, 3,150 k-points, 5 steps) to 21 s (4 atoms, 3,468 k-points, 6 steps) on 16 vCPUs (AMD EPYC), summing to 54 s.", "Our DFT code, r²SCAN single point, 5 runs (spin-polarised, light settings): from 23 s (8 atoms, 243 k-points) to 3.2 min (8 atoms, 256 k-points) on 4 vCPUs (AMD EPYC), summing to 7.2 min.", "Our DFT code, r²SCAN single point, 2 runs (16 atoms, 128 k-points, spin-polarised, light settings): 29 to 33 s each on 16 vCPUs (AMD EPYC).", "Our DFT code, r²SCAN single point with band energies (4 atoms, 3,468 k-points, bands at 288 k-points, spin-polarised): 12 s on 16 vCPUs (AMD EPYC).", "Our DFT code, r²SCAN single point with density of states (4 atoms, 1,944 k-points, spin-polarised): 21 s on 4 vCPUs (AMD EPYC).", "Our DFT code, r²SCAN+SOC single point with density of states (4 atoms, 1,944 k-points): 58 s on 16 vCPUs (AMD EPYC).", "Together these used 93 vCPU-minutes."]}}